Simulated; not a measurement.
{"formula": "Ca2CdBr6", "space_group": "C2/m", "property": "spin–orbit splittings at the band edges", "method": {"name": "r²SCAN with spin–orbit coupling", "program": "dft", "known_error": "In our tests on 11 semiconductors with no atom heavier than tellurium, r²SCAN's split-off energies were typically 5% under the measured ones (in Carrier and Wei, arXiv:cond-mat/0403409), while its gaps are usually too narrow, and its spin splittings have had only one test against measurement (Sakano et al., arXiv:1205.3005)."}, "notes": ["The bands, and so the gap, were made self-consistent with spin–orbit coupling, with no atom moved.", "The crystal has an inversion, which with time reversal keeps every level twofold, so no band's spins are split.", "The remaining notes are on the crystal's structure and ground state.", "The gap of a halide in r²SCAN+rVV10 is typically 25 to 35% too narrow, by our tests."], "structure": {"cell": {"a": 14.457, "b": 4.135, "c": 9.541, "beta": 101.88}, "sites": [["Ca", "4i", 0.335, 0, 0.6711], ["Cd", "2a", 0, 0, 0], ["Br", "4i", 0.0233, 0, 0.2972], ["Br", "4i", 0.3062, 0, 0.3619], ["Br", "4i", 0.366, 0, 0.9802]], "relaxed_in": "r²SCAN+rVV10", "starting_structure": "a calculated one from the Alexandria database"}, "values": {"r²SCAN_gap_without_the_coupling_eV": 3.75, "r²SCAN_gap_with_the_coupling_eV": 3.65, "valence_top_at": "Γ", "conduction_bottom_at": "Γ", "valence_spin_splitting_meV": 0, "valence_spin_splitting_coefficient_α_eV_Å": 0, "conduction_spin_splitting_meV": 0, "conduction_spin_splitting_coefficient_α_eV_Å": 0}, "ground_state": {"method": "r²SCAN+rVV10", "program": "dft", "energy_above_hull_meV_per_atom": 10, "magnetic_order": "none"}, "notes_on_the_results": {"notes": ["Without the coupling, neither edge is a threefold level that lies clear of the other bands, so no split-off energy is given."]}, "run_times": {"this_property": ["r²SCAN single point, 2 runs (9 atoms): 8 s (36 k-points) and 12 s (144 k-points) on 4 vCPUs (Intel Xeon).", "r²SCAN single point with band energies (9 atoms, 36 k-points, bands at 85 k-points): 6 s on 16 vCPUs (Intel Xeon).", "r²SCAN single point with band energies (9 atoms, 36 k-points, bands at 13 k-points): 10 s on 4 vCPUs (Intel Xeon).", "r²SCAN+SOC single point with band energies (9 atoms, 36 k-points, with a search for the band edges over many further k-points): 9 s on 16 vCPUs (Intel Xeon).", "Together these used 6.0 vCPU-minutes."]}}